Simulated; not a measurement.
{"film": "amorphous In–Ga–Zn oxide (In:Ga:Zn = 5:1:6)", "defect": "an oxygen vacancy", "method": "Plane-wave PAW DFT in VASP 6.6.1, with the potentials In_d, Ga_d_GW, Zn, O and H, at 450 eV, in a periodic amorphous cell of about 72 metal atoms, made self-consistent at the one k-point (¼, ¼, ¼). Each run begins with a rough one in PBEsol, which in a charged cell gives a BRMIX warning, as it starts from neutral atoms. Every run is a single point at a structure that r²SCAN relaxed in our DFT code, in a cell that a learned potential had quenched. A defect's structure is a minimum from a search about one site. It needn't be the lowest there, nor its charge the stable one. The cell has one defect for about 100 O, and a uniform background cancels any charge. Its O are matched to the perfect film's by the least movement, which also names any vacant site, and a distance from the defect is from the nearest of that site and its H. r²SCAN and LAK are meta-GGAs, and HSE06 is a screened hybrid. A quadrupole coupling, as NMR sees it, is C_Q = eQV_zz/h, where V_zz is the largest principal value in size of the electric field gradient at the nucleus, with the atoms at rest and no spin. η is that tensor's asymmetry, from 0 to 1, and near 1 the sign of C_Q means little. Q is 2.85783 for ²H, −25.58 for ¹⁷O, 772 for ¹¹⁵In, 107 for ⁷¹Ga and 122 for ⁶⁷Zn, in mb (Pyykkö, Mol. Phys. 116, 1328, 2018), the last good to 8%. The cores are frozen, so their polarisation is left out. The atoms described are any H, any hydroxyl's O, the nearest metal to any H on metal and, where electrons are trapped, the nearby metal or pair of metals whose spheres gain most s electrons in r²SCAN. Beside an H, those must also match the metals that hold the electrons in our DFT code. If that leaves no O or no metal, the most changed one is added, which is that within 4 Å whose 1s level the defect moves most, up or down. In, Ga and Zn count as bonded to O within 2.65, 2.35 and 2.5 Å, and to H within 2.45, 2.2 and 2.25, and H to O within 1.3.", "film's_making": "The film is modelled by 7 cubic, periodic and stoichiometric cells of 162 atoms, with no surface and no hydrogen of their own. A learned potential cooled each from a melt, at 10 K/ps from 1,900 to 700 K, at no pressure. 1 more of this film's cells was dropped for beginning to crystallise. r²SCAN relaxed the cells to zero pressure, though a cube keeps a shear stress of about 1 GPa, and aged them: it put a vacancy (neutral, and +2) or a proton at each O, or a hydride beside each metal atom, relaxed, undid that and relaxed again, and kept any form that was over 0.04 eV lower with no O–O or metal–metal bond. A wider search can still find lower ones. A sputtered or ALD film isn't made so, and its structure may differ.", "known_errors": "Against PySCF's r²SCAN with all electrons in 11 small molecules, the gradients at In, Ga and Zn were on average 10 to 12% too small with the usual potentials, and 2 to 4% with semicore ones, which free the next s and p shells. With either they were about 4% too small at O, and 3% too large at H. In four cells of amorphous InGaZnO₄, semicore potentials raised In's by 10%, Ga's by 9% and Zn's by 4%. No value here is corrected for that. In five defects' cells with the usual potentials, a cutoff of 600 eV or four k-points moved an element's in r²SCAN by under 1% on average. No larger cell was tried, and no second code has repeated a film.", "lab_check": "Against seven measured couplings of Zn, Ga and O in crystalline oxides and hydroxides, r²SCAN's median miss was 20%, which misses our bar of 15%, LAK's 20% and HSE06's 18%. r²SCAN's were 20 to 26% too small at three Ga, 43% at the one Zn, and up to 17% too large at three O. With semicore potentials, which we tried afterwards, its median miss was 18%. We found none at In or H, or in a film.", "series": "Quadrupole couplings: oxygen vacancies in amorphous In–Ga–Zn oxide (In:Ga:Zn = 5:1:6)", "cell": {"name": "cell 5, site 156", "atoms_with_no_defect": "In30 Ga6 Zn36 O90", "side_Å": 12.78, "film's_density_g/cm³": 6.14}, "charge": "0", "metals_about_the_vacant_site_in_the_perfect_film": "Zn4", "atoms_within_4_Å_of_the_defect_or_described_below,_by_their_numbers_in_this_cell,_xyz_in_Å": "the vacant site: 0.00 0.00 0.00; Zn 61: -0.37 -1.40 -0.46; Zn 71: -0.08 1.43 -0.62; Zn 45: -0.68 0.20 1.59; O 93: 0.09 -1.46 -2.42; O 113: 2.01 1.95 -0.86; Zn 59: -2.87 0.04 -0.66; O 126: -1.97 1.57 -1.59; O 131: 0.85 -2.88 -0.06; O 94: -2.26 -2.01 -0.14; O 100: -2.77 0.28 1.28; O 146: 2.93 -0.78 -0.51; O 118: -1.25 -1.39 2.61; Zn 43: 2.33 -2.04 0.90; In 18: 1.93 -0.39 -2.61; O 151: -0.09 1.35 3.05; O 75: -0.50 3.32 0.02; O 103: 1.83 -1.44 2.63; O 108: 0.57 1.05 -3.42; In 13: -1.22 0.02 -3.45; Zn 50: 3.60 0.99 -0.04; Zn 41: -2.49 3.07 -0.54", "about_this_form": ["In r²SCAN this form's highest filled level lies 0.3 to 0.7 eV under the conduction edge. "], "nuclei": [{"nucleus": "¹⁷O of atom 108", "is": "the most changed O within 4 Å", "neighbours_(and_how_many_O_each_metal_has)": "In at 2.06 Å (6 O), In at 2.08 Å (5 O), In at 2.14 Å (6 O)", "from_the_defect_Å": 3.62, "in_the_perfect_film": "In at 2.11 Å (5 O), In at 2.16 Å (5 O), In at 2.19 Å (6 O), Zn at 2.19 Å (5 O)", "moved_from_there_Å": 0.23, "in_the_perfect_film_in_r²SCAN": {"C_Q_MHz": 2.18, "η": 0.98}, "C_Q_MHz": {"r²SCAN": 4.16, "LAK": 3.76, "HSE06": 4.45}, "η": {"r²SCAN": 0.47, "LAK": 0.53, "HSE06": 0.45}}, {"nucleus": "⁶⁷Zn of atom 71", "is": "a metal with a share of the trapped electrons", "neighbours": "O at 2.05, 2.13 and 2.17 Å; nearest metal Zn at 2.60 Å", "from_the_defect_Å": 1.56, "in_the_perfect_film": "O at 2.01, 2.06, 2.13, 2.14 and 2.19 Å; nearest metal Zn at 2.97 Å", "moved_from_there_Å": 0.57, "s_electrons_gained_in_r²SCAN": 0.1, "in_the_perfect_film_in_r²SCAN": {"C_Q_MHz": 6.9, "η": 0.43}, "C_Q_MHz": {"r²SCAN": 19.8, "LAK": 20.5, "HSE06": 20.6}, "η": {"r²SCAN": 0.25, "LAK": 0.31, "HSE06": 0.31}}, {"nucleus": "⁶⁷Zn of atom 45", "is": "a metal with a share of the trapped electrons", "neighbours": "O at 1.95, 1.97 and 2.12 Å; nearest metal Zn at 2.60 Å", "from_the_defect_Å": 1.74, "in_the_perfect_film": "O at 1.93, 1.95, 1.98 and 2.03 Å; nearest metal Ga at 3.02 Å", "moved_from_there_Å": 0.23, "s_electrons_gained_in_r²SCAN": 0.06, "in_the_perfect_film_in_r²SCAN": {"C_Q_MHz": 20.3, "η": 0.43}, "C_Q_MHz": {"r²SCAN": 18.9, "LAK": 19.6, "HSE06": 20.0}, "η": {"r²SCAN": 0.24, "LAK": 0.24, "HSE06": 0.26}}], "other_atoms_within_4_Å": {"columns": "the atom (and its neighbours), its distance from the defect in Å, C_Q in MHz in the perfect film in r²SCAN, the same here in r²SCAN, LAK and HSE06, and η here in r²SCAN", "rows": ["Zn 61 (3 O, was 4 O) 1.52 -15.8 -9.4 -9.5 -9.7 0.99", "O 93 (In2Zn2) 2.83 -1.38 2.08 2.02 2.05 0.45", "O 113 (In2Zn2) 2.93 -1.95 -1.74 -1.63 -1.79 0.76", "Zn 59 (5 O) 2.94 24.9 -24.1 -24.6 -25.0 0.97", "O 126 (In2Zn3, was InZn3) 2.98 -2.05 -2.78 -2.68 -2.81 0.56", "O 131 (InZn3) 3.00 -1.90 -1.76 -1.62 -1.85 0.54", "O 94 (In2Zn2) 3.03 4.23 3.84 3.63 3.97 0.69", "O 100 (InZn3) 3.07 1.53 1.67 1.68 1.71 0.32", "O 146 (InZn3) 3.07 1.32 -2.46 -2.39 -2.55 0.30", "O 118 (In2Zn) 3.21 4.33 4.37 4.03 4.58 0.62", "Zn 43 (4 O) 3.22 -17.9 23.5 24.0 24.0 0.72", "In 18 (6 O) 3.27 227 316 314 331 0.34", "O 151 (GaZn2) 3.34 5.28 5.18 4.72 5.40 0.36", "O 75 (In2Zn2) 3.36 4.95 5.45 4.97 5.77 0.30", "O 103 (In2Zn) 3.51 5.80 4.76 4.42 5.04 0.95", "In 13 (6 O, was 5 O) 3.66 284 285 282 298 0.64", "Zn 50 (4 O) 3.74 22.4 23.2 23.8 23.6 0.13", "Zn 41 (4 O) 4.00 21.5 21.7 22.0 -22.3 0.97"]}, "run_times": ["r²SCAN ground state, with core levels and field gradients, in VASP, 2 runs (161 to 162 atoms): 504 to 650 s each on 16 vCPUs (AMD EPYC, Intel Xeon).", "LAK ground state, with core levels and field gradients, in VASP (161 atoms): 783 s on 16 vCPUs (Intel Xeon).", "HSE06 ground state, with core levels and field gradients, in VASP (161 atoms): 4,291 s on 16 vCPUs (Intel Xeon)."]}